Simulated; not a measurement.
{"material": "amorphous Sb₃₅Ge₂₅Se₄₀", "nominal_atomic_percent": {"Ge": 25.0, "Sb": 35.0, "Se": 40.0}, "how_its_cells_were_made": "A learned potential (a NEP) cooled 6 melts of about 100 atoms (starting temperature 1200 K) at 0.7 K/ps, under 0.3 GPa, and another, PET-MAD, annealed them. VASP, in r²SCAN+rVV10 without spin, then relaxed each glass's atoms and volume at 0 K. The melts were cooled under a load, which was chosen to bring six trial glasses near their measured densities. So fast a quench leaves more disorder than a real glass has, and the composition may really crystallise or unmix.", "cell": "Number 4 of 6. One cell's values scatter about the glass's.", "atoms_in_the_cell": {"Ge": 26, "Sb": 36, "Se": 41}, "structure": {"method": "A learned potential's quench, last relaxed in r²SCAN+rVV10 by our DFT code.", "cubic_cell_side_angstrom": 14.502, "positions_angstrom": {"Ge": [[9.62, 6.45, 8.83], [1.51, 2.08, 13.76], [8.4, 4.36, 9.24], [13.38, 2.11, 2.02], [1.06, 6.62, 7.7], [6.16, 2.2, 6.74], [7.42, 8.78, 0.09], [13.5, 13.6, 13.68], [1.44, 4.73, 6.15], [9.43, 6.55, 1.92], [13.08, 12.48, 3.49], [8.3, 3.44, 6.89], [2.0, 9.24, 13.99], [2.08, 12.93, 13.56], [4.71, 14.15, 9.16], [4.5, 3.54, 1.2], [10.44, 3.72, 3.73], [9.07, 11.82, 4.68], [1.03, 8.7, 6.4], [7.86, 9.54, 10.94], [11.24, 8.81, 4.16], [7.12, 11.41, 9.45], [9.96, 8.3, 10.46], [13.82, 1.36, 12.85], [9.04, 9.76, 1.91], [6.85, 6.04, 2.13]], "Sb": [[4.66, 6.03, 4.88], [3.26, 3.28, 9.97], [3.25, 13.18, 2.61], [6.77, 2.25, 12.09], [5.75, 7.17, 8.73], [12.46, 13.52, 7.54], [11.2, 8.33, 12.92], [12.81, 1.96, 10.48], [14.24, 10.9, 7.44], [6.22, 0.02, 5.16], [13.25, 9.46, 9.76], [10.17, 1.49, 6.99], [9.68, 14.23, 10.34], [13.35, 6.64, 9.06], [7.03, 2.83, 0.39], [12.94, 4.55, 3.33], [11.25, 6.26, 6.72], [11.02, 12.59, 13.87], [8.85, 5.37, 5.12], [14.03, 3.02, 5.47], [3.54, 3.17, 7.13], [7.82, 14.11, 12.6], [1.55, 9.54, 2.98], [2.07, 0.88, 6.22], [6.18, 11.69, 1.35], [3.76, 9.56, 8.37], [3.67, 0.57, 12.93], [0.35, 4.0, 10.02], [3.68, 13.1, 6.96], [12.12, 3.6, 7.52], [3.28, 6.62, 12.28], [1.26, 4.5, 12.64], [3.84, 1.16, 3.94], [13.56, 5.27, 14.36], [1.99, 11.84, 8.92], [10.27, 1.03, 4.13]], "Se": [[8.63, 12.85, 8.38], [9.99, 4.27, 1.4], [0.97, 11.77, 4.23], [8.56, 9.37, 4.28], [1.23, 2.83, 1.51], [6.39, 1.3, 8.97], [8.02, 7.83, 7.67], [8.23, 10.57, 13.07], [5.96, 5.24, 14.41], [11.4, 9.52, 1.74], [11.55, 11.17, 5.07], [0.32, 12.39, 12.06], [14.3, 8.17, 4.33], [9.99, 0.47, 13.87], [1.56, 8.5, 11.77], [3.3, 7.46, 0.31], [2.29, 5.44, 4.03], [8.76, 12.22, 2.06], [11.21, 12.29, 11.28], [3.36, 9.06, 5.81], [0.67, 13.5, 0.93], [9.07, 7.03, 13.87], [12.28, 6.07, 12.24], [9.14, 3.21, 11.19], [2.75, 0.58, 10.38], [5.34, 14.12, 1.0], [7.76, 1.1, 3.38], [12.42, 2.89, 14.19], [5.86, 4.12, 3.36], [6.19, 4.92, 9.91], [5.94, 10.73, 7.49], [10.86, 9.73, 8.77], [5.0, 11.5, 3.63], [5.5, 12.61, 10.82], [5.73, 8.48, 11.09], [2.8, 6.19, 9.34], [0.08, 9.63, 0.79], [3.54, 11.07, 13.96], [13.29, 14.28, 5.19], [14.2, 0.36, 8.92], [5.38, 7.71, 3.07]]}}, "density": {"method": "The volume that VASP's r²SCAN+rVV10 gave after the learned potential's quench.", "known_error": "It was about 4% under the measured density in 32 chalcogenide glasses and films.", "g_per_cm3": 5.18}, "thermal_conductivity": {"method": "Calculated by the harmonic theory of Allen and Feldman, in r²SCAN+rVV10 without spin, by our plane-wave PAW DFT code. That relaxed the cell's atoms again at its volume, to 0.003 eV/Å, and found its force constants by perturbation theory, at 300 eV and Γ. They were interpolated to 4×4×4 wavevectors. The long-ranged forces of the Born charges are left out in this cell, where the filled and empty levels at that k-point, which may be a defect's, lie within 0.5 eV, and the levels there are smeared by 0.05 eV. A mode's diffusivity sums its couplings to the others by the heat flux, and we gave that sum's delta function a Gaussian's standard deviation of 0.36 meV, which is four spacings of the lower half of the modes. The modes have Bose–Einstein statistics, and the structure is frozen at every temperature. Anharmonicity, the long free paths of sound waves, any electrons' heat and a film's interfaces are left out.", "known_error": "It usually reads low, and it failed its check on changes. For about 35 chalcogenide glasses and films at room temperature, it gave a median of about 0.75 of the measured value, and 0.6 to 1.15 for eight in ten. Most bulk selenides read about 0.7, as did Ge₂Sb₂Te₅, the best-measured film, while one laboratory's films and two Te-rich glasses mostly read high. It followed the changes among bulk Ge–Ga–Se glasses, but among like tellurides it did worse than assuming none. Other temperatures are unchecked, and many such glasses soften or crystallise below 600 K.", "at_300_k_w_per_m_k": 0.157, "along_x_y_and_z_at_300_k_w_per_m_k": [0.165, 0.163, 0.144], "by_temperature_w_per_m_k": {"100 K": 0.146, "150 K": 0.152, "200 K": 0.155, "250 K": 0.156, "300 K": 0.157, "400 K": 0.158, "500 K": 0.158, "600 K": 0.159}}, "run_times": ["r²SCAN+rVV10 relaxation, perturbation theory and Allen–Feldman sums in our DFT code (103 atoms): 1,385 s on 16 vCPUs (AMD EPYC)."]}